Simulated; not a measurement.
{"property": "binding of a point defect to a dislocation", "host": "GaSb", "host_structure": "zinc-blende", "dislocation": "90° Shockley partial", "burgers_vector": "1/6⟨112⟩, 2.50 Å long", "line": "⟨110⟩", "glide_plane": "{111}", "core": "Ga core", "form": "glide set, with the double-period reconstruction", "defect": "interstitial H", "series": ["Interstitials at the 90° Shockley partial (Ga core; double period) in GaSb, by defect", "Interstitial H at the dislocations of GaSb, by dislocation"], "definition": "The defect's energy in the perfect crystal less that at its best place found at the core, each over the same cell without it, so that a positive value means attraction. The defect is defined by the atoms added and removed, and may take any shape. The main value has the Fermi level at the middle of each method's own gap, and on each side the charge that HSE06 makes stable there, among those found. The cores' own bands keep their filling.", "cell": "A periodic cell of 576 atoms, 17.3 Å long along the line, has two straight dislocations of opposite sign, joined by a ribbon of intrinsic stacking fault. Each lies 21 Å from the nearest other, and the cell was strained to cancel its mean stress, except along the line. The two cores are chemically unlike, and can carry opposite charges, which shifts each one's electrostatic potential. One dislocation takes the defect.", "method": "Plane-wave PAW DFT in our DFT code, at 0 K, with no vibrations or spin–orbit coupling. Every run has a cutoff of 330 eV (the middle of its fade, and below the program's default for many elements), with our DFT code's larger frozen core for Sb, and Gaussian smearing of 0.01 eV. r²SCAN relaxed the structures, at its own lattice. The values in HSE06 and a dielectric-dependent r²SCAN hybrid (6.4% exact exchange, which is 1/ε∞ in r²SCAN) are single points on those. Each supercell's energy follows our DFT code's search for lower electronic states, magnetic ones included. The reference is a perfect supercell of 576 atoms with the same length along the line. Forces are under 0.02 eV/Å, at the k-point (¼, ¼, ¼). Charged cells have Kumagai and Oba's correction, with r²SCAN's static permittivity (a mean of 16.8), and the two cells are aligned by the potential at the atoms farthest from the cores. A charge counts only where our own test finds its carriers bound to the defect, and not spread through the cell or along a core. A carrier that only a hybrid's own relaxation would trap is missed.", "search": "At the core the learned potential PET-MAD made 96 relaxations, from unlike hollows and other places and from random leaps. At each charge of the main search another learned potential relaxed 76 starts. DFT relaxed 14 structures: the lowest of those, and at other charges its own lowest and some with a bond opened, and some for their likeness to the crystal's best. The perfect crystal was searched likewise, with 7 in DFT.", "known_errors": "This kind of calculation missed its small check against measurements. In Si, r²SCAN binds neutral O 44% and neutral B 90% more strongly than measured, and neutral Au 53% more weakly, though measurements average over sites. A weaker check of sites, mostly against images of nitride alloys, passed with 9 of 10: in eight cases in GaN, AlN and diamond (four from one experiment) r²SCAN puts the solute on the observed side of the core, as its size alone would, and in GaN it picks the dislocation that gathers more Al, but not the one that gathers more Mg. Binding energies in other hosts, and the charge levels, are unchecked. In 15 repeats, a cell with 1.8 times the atoms changed r²SCAN's binding by 0.025 eV (3%) on average, and by up to 0.08 eV (20%) for a charged dopant in GaAs. In 5, a longer line changed it by 0.016 eV (1%) on average. In 29 random cases, two searches from different seeds, one twice as wide and neither with exchanges of atoms, gave main values within 0.05 eV in 25. For a vacancy and an interstitial in SiC they differed by 0.6 and 0.7 eV (19 and 66%). In 6 cases the energy at some charge differed by over 0.1 eV, so the other charges and the levels are less sure. On 67 bindings in 14 semiconductors, r²SCAN in VASP differed by 0.024 eV (2%) on average, and at most by 0.18 eV (43%), for Cu in InP. That leaves out five in which VASP ended in another spin state, and those in which it gave no value. In 58 tests of r²SCAN, PBEsol and RPBE on small cells, these settings gave forces within 0.5% of those at 600 eV with the default cores.", "doubts": ["A charged defect's binding here includes the electrostatic potential of a charged line, which depends on the distance to the other core, and in a real crystal on its screening.", "Some of these results are doubtful; see the notes after them."], "charge": {"at_the_core": 1, "in_the_perfect_crystal": 1}, "binding_energy_eV": {"r²SCAN": 1.28, "HSE06": 1.31, "dielectric-dependent r²SCAN hybrid": 1.32}, "agreement": "All find attraction. They span 0.04 eV, or 3% of their mean size.", "by_charge": {"+3": {"r²SCAN at the core": "2 Ga at 1.69–1.74 Å, 0.0 μB, but not stable while the clean core is neutral, so the core itself may hold these carriers", "r²SCAN in the perfect crystal": "not calculated"}, "+1": {"r²SCAN at the core": "2 Ga at 1.68–1.74 Å, 0.0 μB", "r²SCAN in the perfect crystal": "1 Sb + 1 Ga at 1.77–1.79 Å, 0.0 μB", "binding_eV": {"r²SCAN": 1.28, "HSE06": 1.31}}, "0": {"r²SCAN at the core": "probably leaves carriers on the other dislocation", "r²SCAN in the perfect crystal": "1 Ga + 1 Sb at 1.64–1.98 Å, 1.0 μB, and metastable, as freeing carriers to a band gains 0.15 eV"}, "−1": {"r²SCAN at the core": "1 Ga at 1.61 Å, 0.0 μB, but not stable while the clean core is neutral, so the core itself may hold these carriers", "r²SCAN in the perfect crystal": "1 Ga at 1.61 Å, 0.0 μB"}}, "charge_levels": {"about": "Transitions between the charges that count, in eV above the perfect crystal's valence edge, so with no shallow, hydrogen-like ones. HSE06 has only the charges that r²SCAN makes stable in or near its gap, at the core or in the crystal. The core's are given only within the window in which the clean core stays neutral, as judged by the clean array's bands and by opening a bond to trap two carriers.", "r²SCAN": {"crystal's_gap": 0.42, "in_the_perfect_crystal": {"+1/−1": 0.31}, "window": [0.07, 0.37], "at_the_core": "none found", "binding_eV_with_the_Fermi_level_at_the_window's_ends": [1.28, 1.15]}, "HSE06": {"crystal's_gap": 0.78, "in_the_perfect_crystal": {"+1/−1": 0.49}, "window": [0.1, 0.68], "at_the_core": "none found", "binding_eV_with_the_Fermi_level_at_the_window's_ends": [1.31, 0.93]}}, "by_place": {"about": "r²SCAN's binding at each unlike place that it relaxed, with the charge +1 there and in the perfect crystal.", "columns": ["x from the core's middle (Å)", "y", "the clean site's volume (% over the crystal's)", "nearest atoms", "binding (eV)"], "rows": [[1.9, 0.3, -1.3, "2 Ga at 1.68–1.74 Å", 1.28], [-1.9, 0.2, -1.6, "2 Ga at 1.68–1.75 Å", 1.27], [0.4, -0.4, 0.7, "1 Sb + 1 Ga at 1.78–1.95 Å", 0.69], [-1.2, -3.6, 4.8, "1 Sb + 1 Ga at 1.79–1.99 Å", 0.47]]}, "structures_in_r²SCAN": {"about": "Of the main states. Atoms are given in Å from the guest, with z along the line, and at the core y normal to {111}. The crystal's nearest neighbours are 2.66 Å apart. An interstitial's clean site is the six nearest atoms of the clean cell. A Löwdin charge depends on its basis, and suits only a comparison of the two places.", "clean_core": {"period_ang": 8.67, "in_8.67_ang_of_line": {"rings_of_3_4_5_or_7_atoms": {"5": 4, "7": 8}, "atoms_without_their_four_usual_neighbours": {"Ga bonded to 1 Ga and 3 Sb": 4}}, "shortest_and_longest_bonds_ang": {"Ga–Sb": [2.61, 2.79], "Ga–Ga": [2.49, 2.5]}, "least_and_greatest_bond_angle_deg": [91, 135]}, "at_the_core": {"ang_from_the_core's_middle": 1.9, "side": "level with its middle", "clean_site's_Voronoi_volume_percent_over_the_crystal's": -1.3, "electron's_potential_energy_at_the_clean_site_over_the_far_atoms'_eV": 0.44, "nearest_atoms": "2 Ga at 1.68–1.74 Å", "host_atoms_that_moved_over_0.3_bonds": 0, "Lowdin_charge_e": -0.11, "moment_added_to_the_cell_muB": 0.0, "charge_correction_eV": 0.04, "atoms": ["H 0.00 0.00 0.00", "Ga 1.61 0.13 -0.48", "Ga -1.51 0.09 0.87", "Sb -2.72 -1.02 -1.18", "Sb 2.69 -1.06 1.56", "Sb 1.77 2.71 -0.73", "Sb -1.91 2.66 1.33", "Sb -1.08 -1.01 3.26", "Sb 2.42 -0.99 -2.76", "Ga 0.54 3.55 1.44", "Ga 1.41 -0.13 3.68", "Ga -2.04 -3.62 -0.83", "Sb -1.94 2.56 -3.01", "Ga 2.10 -3.67 1.42", "Ga 0.54 3.43 -2.96", "Ga -2.68 0.09 -3.70", "Sb -0.53 -4.47 1.30", "Sb 1.69 2.52 3.58", "Ga -3.10 3.52 -0.85"]}, "in_the_perfect_crystal": {"nearest_atoms": "1 Sb + 1 Ga at 1.77–1.79 Å", "host_atoms_that_moved_over_0.3_bonds": 0, "Lowdin_charge_e": -0.09, "moment_added_to_the_cell_muB": 0.0, "charge_correction_eV": 0.04, "atoms": ["H 0.00 0.00 0.00", "Sb -1.67 -0.59 0.00", "Ga 1.69 0.60 0.00", "Sb 2.55 -0.47 -2.23", "Sb 1.26 3.18 0.00", "Sb 2.55 -0.47 2.23", "Ga -2.61 0.47 -2.26", "Ga -2.61 0.47 2.27", "Ga -1.30 -3.23 0.00", "Ga 1.23 0.46 -4.36", "Ga 1.23 0.46 4.36", "Ga -0.02 3.99 -2.20", "Ga 2.50 -3.13 -2.16", "Ga 2.50 -3.13 2.16", "Ga -0.02 3.99 2.20", "Sb -1.27 -0.46 -4.35", "Sb -1.27 -0.46 4.35", "Sb -2.53 3.11 -2.17", "Sb -2.53 3.11 2.17", "Sb -0.02 -4.00 -2.18", "Sb -0.02 -4.00 2.19"]}}, "notes_on_the_results": {"doubts": ["Our DFT code warned of gap_may_close in HSE06 and the dielectric-dependent r²SCAN hybrid."]}, "run_times": ["r²SCAN relaxation of the host alone in the dipole's cell, with a search for lower electronic states, in our DFT code (576 atoms): 64 s on one H100.", "a search of a defect's sites and shapes, with the learned potential PET-MAD, 2 runs (576 atoms): 238 to 272 s each on 16 vCPUs (AMD EPYC).", "r²SCAN relaxation of the defect in the dipole's cell, with a search for lower electronic states, in our DFT code (577 atoms): 1,343 s on 60 vCPUs (AMD EPYC).", "r²SCAN relaxation of the defect in the dipole's cell, with a search for lower electronic states, in our DFT code, 13 runs (577 atoms): 63 to 185 s each on one H100.", "relaxations with a learned potential, and not DFT, 9 runs (577 atoms): 13 to 21 s each on one shared H100.", "r²SCAN relaxation of the host after the guest has left, in the dipole's cell, with a search for lower electronic states, in our DFT code, 2 runs (576 atoms): 73 to 81 s each on one H100.", "HSE06 single point of the defect in the dipole's cell, with a search for lower electronic states, in our DFT code, 4 runs (577 atoms): 145 to 177 s each on one H100.", "HSE06 single point of the host alone in the dipole's cell, with a search for lower electronic states, in our DFT code (576 atoms): 132 s on one H100.", "r²SCAN relaxation of carriers that the clean core traps, in the dipole's cell, with a search for lower electronic states, in our DFT code, 2 runs (576 atoms): 65 to 146 s each on one H100.", "HSE06 single point of carriers that the clean core traps, in the dipole's cell, with a search for lower electronic states, in our DFT code (576 atoms): 147 s on one H100.", "dielectric-dependent r²SCAN hybrid single point of the defect in the dipole's cell, with a search for lower electronic states, in our DFT code (577 atoms): 179 s on one H100.", "dielectric-dependent r²SCAN hybrid single point of the host alone in the dipole's cell, with a search for lower electronic states, in our DFT code (576 atoms): 180 s on one H100.", "r²SCAN relaxation of the host alone in the perfect supercell, with a search for lower electronic states, in our DFT code (576 atoms): 57 s on one H100.", "r²SCAN relaxation of the defect in the perfect supercell, with a search for lower electronic states, in our DFT code, 7 runs (577 atoms): 61 to 127 s each on one H100.", "HSE06 single point of the defect in the perfect supercell, with a search for lower electronic states, in our DFT code, 2 runs (577 atoms): 146 to 147 s each on one H100.", "HSE06 single point of the host alone in the perfect supercell, with a search for lower electronic states, in our DFT code (576 atoms): 136 s on one H100.", "dielectric-dependent r²SCAN hybrid single point of the defect in the perfect supercell, with a search for lower electronic states, in our DFT code (577 atoms): 183 s on one H100.", "dielectric-dependent r²SCAN hybrid single point of the host alone in the perfect supercell, with a search for lower electronic states, in our DFT code (576 atoms): 161 s on one H100."]}